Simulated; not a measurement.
{"formula": "MnGeO4", "space_group": "I4_1md", "property": "electric field gradients and quadrupole couplings", "method": {"name": "r²SCAN+U (U = 1.7 eV on Mn)", "program": "dft", "known_error": "In our tests on 74 crystals, none a known magnet or with a U, 83 quadrupole couplings lay typically 10% from the measured ones, but small ones can be far off, and in four salts with nearly degenerate d orbitals Fe's Mössbauer splittings were mostly 1.6 to 3 times too large."}, "notes": ["The gradients are for atoms at rest. Vzz is the tensor's principal value of largest size. A coupling is the size of eQVzz/h, for the isotope's tabulated quadrupole moment Q (Stone, IAEA, INDC(NDS)-0833, 2021). A site's number counts its element's sites in the structure's order.", "The remaining notes are on the crystal's structure and ground state.", "In our tests on oxides, the gap in r²SCAN with a U missed measured ones by 0.5 eV on average, and was about as often too wide as too narrow.", "r²SCAN+U can choose the wrong magnetic order, or give one to a crystal that really has none."], "values": {"sites": {"Mn": {"Vzz_1e21_V_per_m2": -1.21, "asymmetry": 0.63, "Vzz_axis": "along c", "isotope": "55Mn", "quadrupole_coupling_size_MHz": 9.63, "highest_NQR_line_MHz": 2.71}, "Ge": {"Vzz_1e21_V_per_m2": -2.91, "asymmetry": 0.5, "isotope": "73Ge", "quadrupole_coupling_size_MHz": 13.8, "highest_NQR_line_MHz": 2.25}, "O1": {"Vzz_1e21_V_per_m2": -12.6, "asymmetry": 0.14, "isotope": "17O", "quadrupole_coupling_size_MHz": 7.79, "highest_NQR_line_MHz": 2.33}, "O2": {"Vzz_1e21_V_per_m2": -12.4, "asymmetry": 0.17, "isotope": "17O", "quadrupole_coupling_size_MHz": 7.7, "highest_NQR_line_MHz": 2.3}}}, "structure": {"cell": {"a": 6.217, "c": 5.774}, "sites": [["Mn", "4a", 0, 0, 0], ["Ge", "4a", 0, 0, 0.4986], ["O", "8b", 0, 0.3058, 0.5012], ["O", "8b", 0, 0.3062, 0.9983]], "relaxed_in": "r²SCAN+U (U = 1.7 eV on Mn)", "starting_structure": "a calculated one from the Alexandria database"}, "ground_state": {"method": "r²SCAN+U", "program": "dft", "energy_above_hull_meV_per_atom": 1, "magnetic_order": "antiferromagnetic"}, "notes_on_the_results": {"notes": ["By Löwdin's projections, Mn's d orbitals hold 4.92 electrons, and dxy + dx²−y² − (dxz + dyz)/2 − dz² is +0.05, with z along the axis of Vzz. These counts move charge from anions to cations, so they compare only between sites with like neighbours, and to about 0.03 electron. A positive imbalance makes Vzz more positive, but uneven p orbitals, which aren't counted, often outweigh it.", "The gradients are those of the magnetic state, whose order, uneven filling of the orbitals or slight distortion can give a site a gradient or an asymmetry that the structure's symmetry forbids. Where it makes a site's atoms differ, the largest is given. Vzz runs from −1.21 to −1.14 at Mn and from −12.4 to −12.1 at O2. An NQR line leaves out the hyperfine field of that order, which would split it."]}, "run_times": {"this_property": ["r²SCAN+U single point with electric field gradients (24 atoms, 180 k-points, spin-polarised): 29 s on 16 vCPUs (AMD EPYC).", "r²SCAN+U single point (24 atoms, 180 k-points, spin-polarised): 43 s on 16 vCPUs (AMD EPYC).", "Together these used 19 vCPU-minutes."]}}